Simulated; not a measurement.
{"material": "amorphous HfO₂", "defect": "Cl in place of O", "method": "These results are calculated by density functional theory, in the hybrid HSE06 unless a key names another functional. The film is modelled by 6 periodic cells, with no surface, which were chosen from 12 for a low energy and a wide gap. First the learned potential PET-MAD-S 1.6 quenched them from the melt at about 70 K/ps, with springs to keep hot anions from pairing. r²SCAN then aged each by keeping whichever of over 100 local disturbances lowered it, and r²SCAN+rVV10 relaxed it to zero stress. Plain r²SCAN then relaxed its atoms once more. Each site is a random O atom of a cell. The film only relaxes about the defect, and isn't melted or annealed with it, so an impurity that was there during growth may be bonded otherwise. Our plane-wave PAW DFT code relaxed each charge at fixed volume and spin, first in r²SCAN (500 eV) from distorted starts and from the neighbouring charges' structures, and then in HSE06 (450 eV) from the best of those, at Γ. Spin–orbit coupling and zero-point motion are left out. Charged cells have Kumagai and Oba's correction, and vertical levels that of Gake et al., both in our own code, with the film's dielectric constants from perturbation theory in r²SCAN, at Γ in one to three of its cells.", "known_error": "In our tests, mostly on vacancies, H and main-group guests in oxides and nitrides, a site's thermodynamic level in HSE06 moved by 0.05 eV in VASP at the same structures (root mean square), by 0.2 in a cell four times as large, and by 0.2 with 60% more starts, which moved a mean of six sites by 0.1. Most hardly moved, and a few by 1 eV or more. Those starts moved HSE06's vertical levels by 0.4 eV, and formation energies in both HSE06 and r²SCAN by 0.2, apart from two sites in Si₃N₄. Where we compared them, HSE06's gaps of such cells lay from about 1.5 eV under measured ones (SiO₂ and AlN) to about 1 over (Nb₂O₅), so whether a level near an edge is in a real film's gap isn't settled.", "check_against_measurements": "In HSE06, eleven vertical levels in amorphous oxides were 0.9 eV from measured absorption, photoemission and detrapping energies (root mean square), which misses our bar of 0.6, though an absorption also has the attraction that these leave out. The error in a change was 1.2 eV, against 2.1 for predicting none. HSE06's thermodynamic levels in two silicate glasses failed against redox potentials in melts: under 80% of pairs were in order, and changes were worse than predicting none. A melt compensates each charge and these cells don't, and the errors follow the defect's charge, by about 1 eV for each unit.", "definitions": "A level is the Fermi level at which two relaxed charges are equal in energy, whatever barrier lies between them. A vertical level keeps the atoms of its first charge, and has no attraction between electron and hole. Each method's edges are its own highest filled and lowest empty levels of the same cell with nothing added. They can be tail states, and they and the film's own traps can lie on the miscoordinated atoms that a fast quench leaves. U is the level at which a charge gains an electron less that at which it loses one. It is given only at sites where every carrier is on or beside the defect, so its mean needn't be the difference of the mean levels. A carrier counts as spread if under about half of it lies in a sphere of 15 atoms' volume. So small a cell can't hold a shallow, hydrogen-like state. A state with no unpaired electron is spin-restricted. Each method has its own state of each charge, which is the lowest that it found, except that one with a spread carrier has to be 0.7 eV lower to count, and one with a carrier trapped elsewhere 0.5 eV. Charges that weren't tried can be lower, as the film itself can trap further carriers. A bond is any contact within 0.45 Å of the covalent radii's sum that no third atom bridges at over 80°. Formation energies have the Fermi level at the method's own valence edge, and exchange atoms with Cl₂ molecules and O₂ molecules. They leave out what the glass itself gained, where undoing the defect shows a gain. An atom's spin or share is that in its Voronoi cell.", "charges_tried": ["+1", "0", "−1"], "site": "1 of 6", "place_angstrom": [3.28, 7.69, 8.19], "bonds_of_the_O_that_was_there_in_r2scan": "Hf at 2.07, Hf at 2.08, Hf at 2.16 Å", "the_host_cells_atoms_by_number_of_bonds_in_r2scan": {"Hf": {"6": 14, "7": 14, "8": 8}, "O": {"2": 1, "3": 41, "4": 29, "5": 1}}, "structure_before_relaxing_made_from_the_r2scan_host": {"lattice_angstrom": [[10.566, 0.143, -0.157], [0.142, 10.863, -0.103], [-0.16, -0.101, 11.085]], "positions_angstrom": {"Hf1": [2.83, 9.88, 4.2], "Hf2": [1.1, 7.46, 5.82], "Hf3": [1.39, 3.92, 6.67], "Hf4": [3.85, 0.9, 6.82], "Hf5": [7.63, 8.93, 0.02], "Hf6": [0.51, 0.97, 2.54], "Hf7": [5.43, 5.91, 0.82], "Hf8": [6.88, 2.79, 9.57], "Hf9": [0.2, 3.37, 9.79], "Hf10": [7.76, 5.95, 9.0], "Hf11": [4.7, 8.28, 9.58], "Hf12": [6.27, 1.46, 5.02], "Hf13": [2.4, 4.17, 1.29], "Hf14": [4.3, 10.54, 1.34], "Hf15": [9.91, 8.02, 3.05], "Hf16": [9.15, 10.54, 5.29], "Hf17": [3.37, 2.3, 9.87], "Hf18": [4.66, 7.24, 6.59], "Hf19": [7.89, 0.35, 2.36], "Hf20": [9.37, 0.56, 10.02], "Hf21": [6.86, 10.21, 8.13], "Hf22": [10.09, 8.23, 8.78], "Hf23": [8.76, 3.55, 6.16], "Hf24": [6.33, 8.5, 3.11], "Hf25": [0.06, 4.59, 3.46], "Hf26": [2.98, 2.38, 4.25], "Hf27": [1.3, 10.69, 7.79], "Hf28": [5.25, 2.62, 1.64], "Hf29": [8.43, 3.65, 1.19], "Hf30": [0.07, 6.25, 0.44], "Hf31": [7.87, 7.48, 5.91], "Hf32": [2.57, 5.91, 9.0], "Hf33": [5.49, 4.24, 6.86], "Hf34": [1.37, 9.25, 11.39], "Hf35": [6.95, 5.21, 3.91], "Hf36": [3.57, 5.76, 3.68], "O37": [3.37, 9.23, 10.92], "O38": [9.57, 8.49, 5.09], "O39": [4.22, 0.54, 4.81], "O40": [8.63, 4.25, 3.15], "O41": [2.27, 2.12, 6.36], "O42": [9.65, 5.28, 9.69], "O43": [1.65, 5.54, 2.61], "O44": [7.63, 1.1, 8.89], "O45": [7.4, 4.0, 7.93], "O46": [3.64, 5.94, 1.58], "O47": [0.39, 12.24, 8.94], "O48": [6.81, 3.52, 5.24], "O49": [5.11, 5.43, 5.17], "O50": [10.19, 3.73, 7.6], "O51": [8.99, 2.66, 10.37], "O52": [10.46, 3.65, 5.08], "O53": [4.62, 2.68, 5.79], "O54": [3.1, 7.26, 5.18], "O55": [4.35, 1.15, 11.2], "O56": [5.33, 8.9, 7.7], "O57": [0.48, 11.11, 0.58], "O58": [2.15, -0.59, 2.12], "O59": [1.9, 2.61, -0.04], "O60": [2.14, 3.74, 8.69], "O61": [1.23, 8.68, 4.12], "O62": [7.28, 10.46, 4.15], "O63": [7.04, 4.73, 10.56], "O64": [3.84, 1.41, 2.5], "O65": [6.16, 7.8, 1.01], "O66": [2.97, 0.69, 8.67], "O67": [1.38, 2.88, 2.81], "O68": [6.01, 9.84, 10.01], "O69": [10.43, 4.32, 0.96], "O70": [8.49, 10.78, 0.35], "O71": [8.93, 7.05, 7.67], "O72": [0.64, 8.7, 7.35], "O73": [0.51, 8.13, 1.46], "O74": [8.61, 9.6, 9.19], "O75": [5.5, 6.5, 3.01], "O76": [8.98, 7.48, 10.52], "O77": [10.68, 6.4, 4.44], "O78": [6.57, 1.85, 3.04], "O79": [4.28, 3.85, 0.23], "O80": [2.4, 4.37, 4.91], "O81": [1.57, 5.08, 10.73], "O82": [3.95, 5.31, 7.51], "O83": [3.97, 3.81, 2.96], "O84": [7.83, 7.12, 3.82], "O85": [8.25, 5.44, 5.61], "O86": [5.99, 8.08, 5.23], "O87": [9.84, 10.76, 3.3], "O88": [0.06, 11.17, 6.43], "O89": [6.11, -0.6, 1.78], "O90": [9.62, 6.34, 2.04], "O91": [6.39, 6.3, 7.3], "O92": [4.21, 6.37, 10.19], "O93": [6.61, 7.43, 9.67], "O94": [6.91, 2.36, 0.45], "O95": [5.85, 0.65, 6.95], "O96": [9.22, 1.97, 2.02], "O97": [1.09, 7.4, 10.07], "O98": [8.2, 1.56, 5.74], "O99": [6.47, 4.42, 1.95], "O100": [8.0, 9.49, 6.66], "O101": [0.52, 9.84, 9.56], "O102": [8.29, 8.94, 2.13], "O103": [1.32, 5.94, 7.26], "O104": [1.69, 0.76, 4.18], "O105": [2.78, 10.13, 6.31], "O106": [4.37, 9.18, 3.05], "O107": [5.03, 2.86, 8.65], "Cl108": [3.28, 7.69, 8.19]}}, "gap_in_hse06_ev": 5.63, "gap_in_r2scan_ev": 4.49, "levels": [{"charges": "+1/0", "above_valence_edge_in_hse06_ev": 4.91, "below_conduction_edge_in_hse06_ev": 0.72, "above_valence_edge_in_r2scan_ev": 4.05, "notes_on_hse06": ["Here the spin changes on the atoms beside the Cl, and hardly on the Cl itself."]}, {"charges": "0/−1", "above_valence_edge_in_hse06_ev": 5.16, "below_conduction_edge_in_hse06_ev": 0.48, "above_valence_edge_in_r2scan_ev": 4.34, "notes_on_hse06": ["Here the spin changes on the atoms beside the Cl, and hardly on the Cl itself."]}], "vertical_levels": [{"from_charge": "0", "to_charge": "+1", "above_valence_edge_in_hse06_ev": 3.8, "below_conduction_edge_in_hse06_ev": 1.83}, {"from_charge": "−1", "to_charge": "0", "above_valence_edge_in_hse06_ev": 4.17, "below_conduction_edge_in_hse06_ev": 1.47}], "u_by_charge_in_hse06_ev": {"0": 0.25}, "states_in_hse06": [{"charge": "+1", "unpaired_electrons": 0, "lowest_of_the_charges_tried_at_fermi_levels": "below 4.91 eV", "formation_energy_in_hse06_ev": -0.14, "formation_energy_in_r2scan_ev": 0.6, "correction_included_in_hse06_ev": 0.19, "bonds_of_the_added_Cl": "Hf at 2.52, Hf at 2.57, Hf at 2.68, Hf at 3.07 Å", "unpaired_electrons_tried_in_either_method": [0], "starts": {"HSE06": 1, "r²SCAN": 7}, "largest_force_ev_per_angstrom": 0.033, "relaxed_positions_of_atoms_that_moved_over_0.15_angstrom": {"Hf11": [4.89, 8.27, 9.77], "Hf18": [4.78, 7.23, 6.49], "O56": [5.44, 8.72, 7.82], "O65": [6.05, 7.85, 0.9], "O72": [0.49, 8.76, 7.28], "O82": [4.01, 5.47, 7.57], "Cl108": [2.93, 8.18, 8.18]}}, {"charge": "0", "unpaired_electrons": 1, "carriers": "on or beside the defect", "lowest_of_the_charges_tried_at_fermi_levels": "above 4.91 eV and below 5.16 eV", "formation_energy_in_hse06_ev": 4.76, "formation_energy_in_r2scan_ev": 4.65, "bonds_of_the_added_Cl": "Hf at 2.47, Hf at 2.59, Hf at 2.65, Hf at 2.98, Hf at 3.04 Å", "atoms_with_most_spin": [{"atom": "Hf11", "spin": 0.29, "from_the_added_atom_angstrom": 2.5, "bonds": "O at 2.03, O at 2.06, O at 2.09, O at 2.09, O at 2.22, Cl at 2.47, O at 2.76 Å"}, {"atom": "Hf18", "spin": 0.29, "from_the_added_atom_angstrom": 2.7, "bonds": "O at 2.07, O at 2.09, O at 2.11, O at 2.16, O at 2.23, O at 2.34, Cl at 2.65 Å"}], "unpaired_electrons_tried_in_either_method": [1], "starts": {"HSE06": 1, "r²SCAN": 9}, "largest_force_ev_per_angstrom": 0.039, "relaxed_positions_of_atoms_that_moved_over_0.15_angstrom": {"Hf11": [4.86, 8.25, 9.6], "O72": [0.43, 8.78, 7.25], "Cl108": [2.84, 8.23, 8.16]}}, {"charge": "−1", "unpaired_electrons": 0, "carriers": "on or beside the defect", "lowest_of_the_charges_tried_at_fermi_levels": "above 5.16 eV", "formation_energy_in_hse06_ev": 9.92, "formation_energy_in_r2scan_ev": 8.98, "correction_included_in_hse06_ev": -0.03, "bonds_of_the_added_Cl": "Hf at 2.48, Hf at 2.63, Hf at 2.77, Hf at 2.80 Å", "other_minima": [{"uncorrected_energy_over_this_in_hse06_ev": -0.08, "unpaired_electrons": 2, "carriers": "some trapped elsewhere in the film"}], "unpaired_electrons_tried_in_either_method": [0, 2], "starts": {"HSE06": 2, "r²SCAN": 15}, "largest_force_ev_per_angstrom": 0.022, "relaxed_positions_of_atoms_that_moved_over_0.15_angstrom": {"Hf11": [4.8, 8.16, 9.58], "O72": [0.35, 8.8, 7.23], "O105": [2.7, 10.24, 6.24], "Cl108": [2.75, 8.43, 8.21]}}]}